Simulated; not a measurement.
{"formula": "Bi2Se3", "space_group": "R-3m", "property": "a dopant's or impurity's charge states, levels and formation energy", "of": {"defect": "interstitial Mg"}, "series": ["Guests between the atoms in Bi2Se3 (R-3m)", "Mg between the atoms in different crystals"], "results": {"r²SCAN+rVV10": {"method": {"name": "r²SCAN+rVV10 supercell at one k-point, searched from several starting structures in PBEsol, corrected for its size, and set against HSE06's band edges, with the energies of the states that are stable or nearly so from a larger supercell of 95 atoms at four k-points", "program": "VASP 6.6.1 for the supercells and the alignment of the band edges, and our DFT code for the host's permittivities, gap in HSE06 and competing phases, with our own scripts for the search, the relaxations and the size correction", "known_error": "As it's run here, against 10 measured levels of interstitials (all in Si or Ge), this method was 0.08 eV off on average, or 7% of the gap (18% at worst), where guessing mid-gap is 27% off. Any that it didn't find in the gap (2) count as at its edge. That passed our mark. For impurities of all sorts it missed our pass mark in Ge, since it lacked over a fifth of the levels and it often mistook the change from one guest to another: 29 levels were 24% of the gap off on average, and mostly too high. The tests of the method as it's run here weren't blind: the calculation, and our rules for which values count, were refined after results on those cases had been seen, though nothing was fitted to them. Formation energies were checked only for 8 interstitial 3d metals in Si, and were 0.43 eV (16%) from measured ones on average, and mostly too low.", "formation_energies": "They are VASP's, all shifted by under 0.01 eV, which is our DFT code's difference from it on single points at a charge of +2, each with its own elements. That is because VASP's PAW files here are lighter."}, "values": {"host_band_gap_in_HSE06_eV": 0.81, "stable_charges": [2, 1, 0], "further_charges_may_be_stable": true, "transition_levels": [{"charges": "+2/+1", "rests_on": "a hydrogen-like model with r²SCAN's band mass", "above_valence_band_eV": 0.8, "below_conduction_band_eV": 0.0, "kind": "shallow donor"}, {"charges": "+1/0", "rests_on": "a hydrogen-like model with r²SCAN's band mass", "above_valence_band_eV": 0.81, "below_conduction_band_eV": 0.0, "kind": "shallow donor"}], "formation_energy_with_fermi_level_at_valence_band_top_eV": {"+2": -0.64, "+1": 0.16, "0": 0.97}, "formation_energy_with_fermi_level_in_mid_gap_eV": 0.17, "growth_for_these_energies": {"favours_the_defect": "most", "chemical_potentials_from_elements_at_0_K_eV": {"Mg": -2.21}, "in_equilibrium_with": ["elemental Bi", "solid MgSe from the Materials Project"]}}, "bader_charges": {"method": "Bader's partition of r²SCAN+rVV10's density in our DFT code, on VASP's structures and spins, in units of e. They are usually much smaller than formal charges.", "by_the_cell's_charge": {"+2": {"guest": 1.67, "nearest_neighbours": [{"element": "Bi", "count": 2, "mean_charge": 1.12, "in_the_perfect_crystal": 1.11}, {"element": "Se", "count": 6, "mean_charge": -0.84, "in_the_perfect_crystal": -0.66}]}}}, "second_code": {"method": "Our DFT code repeated the stable states in r²SCAN+rVV10 as single points on VASP's structures and spins, with its own PAW files and its own energies of the elements. It then searched each for a lower electronic state, with the spin free and the atoms held. The structures, the band edges, any change in a larger supercell and any hydrogen-like estimate are taken from the first calculation, so those aren't checked.", "formation_energy_from_the_elements_in_mid_gap": {"VASP_eV": -2.05, "dft_eV": -2.05, "difference_as_percent": -0.1}, "search_by_charge": {"+2": "It found no state more than 0.05 eV lower."}}}, "HSE06": {"method": {"name": "HSE06 supercell at one k-point, with the atoms relaxed from where r²SCAN+rVV10 left them after a search in PBEsol, and corrected for its size, with r²SCAN+rVV10's changes of energy in a larger supercell of 95 atoms at four k-points", "program": "Our DFT code, after the semilocal runs in VASP 6.6.1, with our own scripts for the search, the relaxations and the size correction", "known_error": "As it's run here, against 9 measured levels of interstitials (all in Si or Ge), this method was 0.13 eV off on average, or 12% of the gap (28% at worst), where guessing mid-gap is 26% off. Any that it didn't find in the gap (2) count as at its edge. That missed our pass mark, since it lacked over a fifth of the levels. It gave no value for 1 more. For impurities of all sorts it missed our pass mark in Ge, since it lacked over a fifth of the levels and it often mistook the change from one guest to another: 30 levels were 24% of the gap off on average, and mostly too high. The tests of the method as it's run here weren't blind: the calculation, and our rules for which values count, were refined after results on those cases had been seen, though nothing was fitted to them."}, "values": {"host_band_gap_eV": 0.84, "stable_charges": [2, 1, 0], "further_charges_may_be_stable": true, "transition_levels": [{"charges": "+2/+1", "rests_on": "a hydrogen-like model with r²SCAN's band mass", "above_valence_band_eV": 0.84, "below_conduction_band_eV": 0.0, "kind": "shallow donor"}, {"charges": "+1/0", "rests_on": "a hydrogen-like model with r²SCAN's band mass", "above_valence_band_eV": 0.84, "below_conduction_band_eV": 0.0, "kind": "shallow donor"}]}}, "DD-RSH-CAM": {"method": {"name": "DD-RSH-CAM supercell at one k-point, with the atoms relaxed from where r²SCAN+rVV10 left them after a search in PBEsol, and corrected for its size, with r²SCAN+rVV10's changes of energy in a larger supercell of 95 atoms at four k-points", "program": "Our DFT code, after the semilocal runs in VASP 6.6.1, with our own scripts for the search, the relaxations and the size correction", "known_error": "As it's run here, against 9 measured levels of interstitials (all in Si or Ge), this method was 0.23 eV off on average, or 20% of the gap (54% at worst), and mostly too high, where guessing mid-gap is 26% off. Any that it didn't find in the gap (2) count as at its edge. That missed our pass mark, since it lacked over a fifth of the levels. It gave no value for 1 more. For impurities of all sorts it missed our pass mark in Ge, since it lacked over a fifth of the levels and it often mistook the change from one guest to another: 30 levels were 23% of the gap off on average, and mostly too high. The tests of the method as it's run here weren't blind: the calculation, and our rules for which values count, were refined after results on those cases had been seen, though nothing was fitted to them."}, "values": {"host_band_gap_eV": 0.75, "stable_charges": [2, 1, 0], "further_charges_may_be_stable": true, "transition_levels": [{"charges": "+2/+1", "rests_on": "a hydrogen-like model with r²SCAN's band mass", "above_valence_band_eV": 0.75, "below_conduction_band_eV": 0.0, "kind": "shallow donor"}, {"charges": "+1/0", "rests_on": "a hydrogen-like model with r²SCAN's band mass", "above_valence_band_eV": 0.75, "below_conduction_band_eV": 0.0, "kind": "shallow donor"}]}}}, "agreement": "The functionals r²SCAN+rVV10, HSE06 and DD-RSH-CAM agree that this defect can turn positive (a donor level), and that it is stable at a charge of +2, +1 and 0. A level counts here however deep it is, and needn't dope the crystal. Further charges may be stable in each. Of the levels that can be compared, (+2/+1) differs most: r²SCAN+rVV10, HSE06 and DD-RSH-CAM make it shallow by the same hydrogen-like model, and differ by 1% of the gap. These results aren't independent: the hybrids start from r²SCAN+rVV10's structures and spins, or from each other's, and try no other charge, and r²SCAN+rVV10 takes HSE06's band edges.", "formation_energy_from_the_elements_in_mid_gap": {"about": "The guest comes from its element at 0 K, and any atom that it replaces returns to its own, so no compound limits their chemical potentials. The Fermi level is in the middle of HSE06's gap, and each method has its own lowest charge there. The elements have r²SCAN's structures and magnetic orders in each method, but for weak moments and moves worth under 0.05 eV, and any change that r²SCAN found in a larger supercell is added in each. Unless it's noted otherwise, the r²SCAN and rev-vdW-DF2 values are VASP's, shifted by our DFT code's difference from it on single points in r²SCAN. The HSE06 value comes from the same code and supercells as its levels, with no dispersion forces. The rev-vdW-DF2 value comes from single points in VASP on r²SCAN's structures and spins, at each charge within 0.5 eV of the lowest in r²SCAN. HSE06's and rev-vdW-DF2's formation energies haven't been checked against measurements.", "r²SCAN+rVV10": {"program": "VASP, shifted towards our DFT code", "charge": 2, "energy_eV": -2.05}, "HSE06": {"program": "our DFT code", "charge": 2, "energy_eV": -2.05, "by_charge_with_fermi_level_at_valence_band_top_eV": {"+2": -2.89}}, "rev-vdW-DF2": {"program": "VASP, shifted towards our DFT code", "charge": 2, "energy_eV": -1.9}, "agreement": {"on_the_sign": "they agree", "spread_eV": 0.15, "spread_as_percent_of_the_mean_size": 7}}, "explaining_quantities": {"about": "These are for the first supercell, and the charges that came out stable, except those whose energy is only an estimate. Each functional relaxes from the last one's structure, and stops once it's predicted to gain under 8 meV more (16 in r²SCAN, after its first step), so distances may be a few hundredths of an Å off its own minimum, or still the last one's. One k-point can split bonds that should be equal, by as much as 6% for a soft centre in a narrow gap, and so a splitting of that size doesn't show a real distortion. A guest's move off its site may be false too. Orbitals are Kohn–Sham ones at the supercell's one k-point, which misses the band edges, and count from that functional's own valence-band top with no correction for the cell's charge, so they aren't transition levels. The nearest atoms needn't all be bonded.", "host_band_edges_on_r²SCAN+rVV10's_structure_with_the_mean_potentials_aligned": {"r²SCAN+rVV10": {"valence_band_top_eV": 0.0, "conduction_band_bottom_eV": 0.59}, "HSE06": {"valence_band_top_eV": -0.17, "conduction_band_bottom_eV": 0.64}}, "host_static_permittivity_in_r²SCAN_principal_values": [14.5, 81.7, 81.7], "r²SCAN+rVV10": {"moments_and_shares": "within VASP's atomic spheres", "by_charge": {"+2": {"nearest_atoms_Å": {"Se": [2.72, 2.72, 2.73, 2.73, 2.74, 2.74], "Bi": [3.32, 3.32]}, "largest_move_of_a_host_atom_Å": 0.37, "the_cell's_moment_μB": 0, "highest_filled_orbital": {"eV": -0.33, "percent_on_the_guest": 0}, "lowest_empty_orbital": {"eV": 1.11, "percent_on_the_guest": 0}}}}, "HSE06": {"moments_and_shares": "Hirshfeld's and Voronoi's, in our DFT code", "by_charge": {"+2": {"nearest_atoms_Å": {"Se": [2.73, 2.73, 2.74, 2.74, 2.75, 2.75], "Bi": [3.32, 3.32]}, "largest_move_of_a_host_atom_Å": 0.36, "the_cell's_moment_μB": 0, "highest_filled_orbital": {"eV": -0.32, "percent_on_the_guest": 0}, "lowest_empty_orbital": {"eV": 1.38, "percent_on_the_guest": 1}}}}, "DD-RSH-CAM": {"moments_and_shares": "Hirshfeld's and Voronoi's, in our DFT code", "by_charge": {"+2": {"nearest_atoms_Å": {"Se": [2.72, 2.73, 2.73, 2.74, 2.74, 2.74], "Bi": [3.32, 3.32]}, "largest_move_of_a_host_atom_Å": 0.36, "the_cell's_moment_μB": 0, "highest_filled_orbital": {"eV": -0.34, "percent_on_the_guest": 0}, "lowest_empty_orbital": {"eV": 1.28, "percent_on_the_guest": 1}}}}}, "structure": {"host": {"relaxed_in": "r²SCAN+rVV10", "relaxed_by": "our DFT code", "cell": {"a": 4.145, "c": 29.28}, "sites": [["Bi", "6c", 0, 0, 0.3994], ["Se", "3a", 0, 0, 0], ["Se", "6c", 0, 0, 0.2143]], "starting_structure": "a measured one from the Crystallography Open Database"}, "defect_in_r²SCAN+rVV10": {"supercell_vectors_Å": [[-10.362, 3.589, 0.0], [-4.145, -4.786, -9.76], [-6.217, -5.982, 9.76]], "the_16_nearest_atoms_from_the_guest_by_charge_Å": {"+2": [["Se", -1.98, -1.12, -1.49], ["Se", 1.98, 1.12, 1.49], ["Se", 0.03, -2.3, 1.48], ["Se", -0.03, 2.3, -1.48], ["Se", -1.98, 1.14, 1.51], ["Se", 1.98, -1.14, -1.51], ["Bi", -0.02, -0.01, -3.32], ["Bi", 0.02, 0.01, 3.32], ["Se", -4.15, -2.39, 1.35], ["Se", 4.15, 2.39, -1.35], ["Se", 0.03, -4.81, -1.36], ["Se", -0.03, 4.81, 1.36], ["Se", 4.18, -2.44, 1.38], ["Se", -4.17, 2.45, -1.38], ["Bi", -2.12, -3.56, 2.9], ["Bi", 2.12, 3.57, -2.9]]}}}, "notes": {"on all the methods": ["Charges from +2 to 0 were calculated, in a supercell of 50 atoms whose images lie 11.0 Å apart. There, at one mean-value k-point, away from Γ, VASP relaxed 39 defect structures with PBEsol, and then, with r²SCAN+rVV10, the best at each charge that the defect held. A relaxation stops, often at its first step in the second functional, once it is predicted to gain under 4 meV more in the first or 8 meV in the second (16 after its first step), and that gain is counted. One that runs out of steps may have up to 50 meV left. The size correction (after Kumagai and Oba) uses a static permittivity of 15 to 82 by axis. Of the structures in PBEsol, 24 began from random places, at a charge of +2. An earlier best structure at each such charge was also relaxed further in PBEsol, towards a tolerance of 0.2 meV. Where PBEsol left other forms near the best there, the lowest few were relaxed in r²SCAN+rVV10 too. Last, two in PBEsol began from the best structure of a nearby charge. That stage found no clearly lower state that is counted. Since the first supercell's size can decide between close structures, one more of them, at a charge of +2, was relaxed in r²SCAN+rVV10 in a larger one too. No clearly lower state came of that.", "No run was made at a negative charge, since the search stops where PBEsol shows no level of the defect's own for more electrons, so such a state isn't ruled out.", "Only its likeliest places and some random ones were calculated, so a lower one may have been missed.", "A guest that takes a host atom's site, and leaves that atom between the others, can count as this defect too, but the search often misses such forms. The values aren't compared with those of the two as separate defects, which may cost less.", "Only the nearest neighbours are listed, so longer bonds may be left out.", "Every value leaves out spin–orbit coupling, which in r²SCAN+rVV10 narrows the host's gap by 0.55 eV (91%).", "The host was relaxed with its symmetry kept. On a coarser k-mesh that both codes took, VASP's gap with the supercell's PAW files differs from our DFT code's in HSE06 by +0.001 eV (+0.1%), and in DD-RSH-CAM by +0.022 eV (+3.0%).", "DD-RSH-CAM's share of exact exchange comes from the electronic permittivity in r²SCAN, and wasn't made self-consistent. Fitted to the screening in the random-phase approximation on r²SCAN's bands, its inverse range is 1.19 Å⁻¹.", "Spin–orbit coupling closes the host's gap in r²SCAN, or nearly does, and may invert its bands, so that gap's change may understate how far the edges move.", "The search can still miss a lower structure. In 91 settled defects of a random sample, twelve further random starting structures at each charge that they held lowered the least energy at some Fermi level by over 0.1 eV in 11, in r²SCAN's first supercell. The median of those falls was 0.4 eV (17% of the gap), and the largest 1.9 eV. Counting unstable charges too, 27 of 424 states fell by over 0.1 eV. This record's search had one more round than was tested there, and how often that still misses a structure wasn't measured.", "To scale any error here, 0.1 eV is 12% of this crystal's gap in HSE06. The tests and other runs of ours that the methods' notes cite mostly used earlier builds of the programs."], "on r²SCAN+rVV10": ["Aligned by the mean electrostatic potential, HSE06's valence-band top lies 0.17 eV below r²SCAN+rVV10's, and its conduction-band bottom 0.05 eV above r²SCAN+rVV10's, whose gap is 0.59 eV with the supercell's settings. Unless it is said below, a deep level stays put while those edges move, so its depth changes by that edge's shift.", "With r²SCAN+rVV10, VASP also relaxed the states that are stable or nearly so in a larger supercell, of 95 atoms whose images lie 14.3 Å apart, and corrected them likewise. That changed their energies by +0.10 eV at +2. In that cell they and the perfect crystal were last relaxed with four k-points in place of one, which by itself changed their energies by up to 0.02 eV. The results include those changes, while the structures are the first cell's. Any other charge takes the change of the nearest one that was repeated. Counting from the valence-band top, the first cell alone gave (+2/+1) shallow, under 0.01 eV from the conduction-band bottom by a hydrogen-like model; (+1/0) shallow, under 0.01 eV from the conduction-band bottom by a hydrogen-like model. A still larger cell might move the formation energy by up to as much again, either way.", "The level (+2/+1) is shallow: no deeper state of its electron was found by a search that began in PBEsol, and a hydrogen-like model with a calculated band mass of 0.17 free-electron masses binds it by under 0.01 eV. The level (+1/0) is shallow: no deeper state of its electron was found by a search that began in PBEsol, and a hydrogen-like model with a calculated band mass of 0.17 free-electron masses binds it by under 0.01 eV.", "At a charge of +2, it has 6 Se at 2.73 Å and 2 Bi at 3.32 Å.", "From its element at 0 K, whatever else that would form, it costs 2.22 eV less.", "With the Fermi level less than 0.32 eV above the valence-band top its energy is below zero, so it would form until it had pushed the Fermi level back.", "The chemical potentials rest on energies at 0 K in r²SCAN+rVV10, by our DFT code, of the elements, the host and any competing phases, each relaxed within its symmetry and searched for lower magnetic states in small cells. Those phases were picked from lists of known and predicted crystals by earlier calculations and learned potentials' estimates, so one may have been missed. Unmeasured cells that seem to be only the host with a little of the guest weren't counted."], "on HSE06": ["Our DFT code then relaxed the perfect cell and four of the defect's structures in HSE06, on the same lattice but without dispersion forces. The perfect cell's atoms moved by up to 0.03 Å, which gained 0.04 eV, and the defect's structures were given the same moves beforehand. The valence-band top and the gap of 0.84 eV are HSE06's by our DFT code for the crystal's own cell, whose atoms were relaxed likewise, but on a k-mesh and with its symmetry kept. That widened the gap by 0.03 eV.", "At each structure's end our DFT code searched for a lower electronic state, with the net spin free. The atoms were held in that search, so it can miss a state that is lower only once they have moved. For the states that count it found none more than 0.03 eV lower.", "With r²SCAN+rVV10, VASP also relaxed the states that are stable or nearly so in a larger supercell, of 95 atoms whose images lie 14.3 Å apart, and corrected them likewise. That changed their energies by +0.10 eV at +2. In that cell they and the perfect crystal were last relaxed with four k-points in place of one, which by itself changed their energies by up to 0.02 eV. HSE06 wasn't run in that cell, and its energies at those charges are given the same changes. Any other charge takes the change of the nearest one that was repeated.", "As the Fermi level rises through the gap, the defect's charge goes from +2 to +1, then 0. (+2/+1) is shallow: no deeper state of its electron was found, and a hydrogen-like model with a calculated band mass of 0.17 free-electron masses binds it by under 0.01 eV. (+1/0) is shallow: no deeper state of its electron was found, and a hydrogen-like model with a calculated band mass of 0.17 free-electron masses binds it by under 0.01 eV. No negative state was found to be stable in the gap.", "Counting from the valence-band top, the study from r²SCAN+rVV10's energies, in HSE06's gap of 0.81 eV on r²SCAN's structure, has (+2/+1) shallow, under 0.01 eV from the conduction-band bottom by a hydrogen-like model; (+1/0) shallow, under 0.01 eV from the conduction-band bottom by a hydrogen-like model.", "At a charge of +2, it has 6 Se at 2.74 Å and 2 Bi at 3.32 Å.", "The defect's own relaxation in HSE06 gained 0.01 eV at +2, 0.01 eV at +1 and 0.01 eV at 0.", "These further numbers aren't settled. Another state at a charge of +1 isn't counted, since some of the charge is in a band. If it is counted, then by HSE06's own states, at +2, +1 and 0, (+2/+1) lies 0.40 eV inside the conduction band. The energy of so spread an electron depends on the cell. At its one k-point, the perfect crystal's lowest empty level lies 0.55 eV above the conduction-band bottom, and the electron gains up to 0.09 eV by exchange with itself.", "A shallow level's depth isn't the hybrid's own, since the model takes the mass and permittivity that the study in r²SCAN used."], "on DD-RSH-CAM": ["Our DFT code then relaxed the perfect cell and four of the defect's structures in DD-RSH-CAM, on the same lattice but without dispersion forces. The perfect cell's atoms moved by up to 0.01 Å, which gained 0.01 eV, and the defect's structures were given the same moves beforehand. The valence-band top and the gap of 0.75 eV are DD-RSH-CAM's by our DFT code for the crystal's own cell, whose atoms were relaxed likewise, but on a k-mesh and with its symmetry kept. That widened the gap by 0.02 eV. DD-RSH-CAM's share of exact exchange falls from 100% at short range to 6% at long range, which is the inverse of the crystal's electronic permittivity, and is half way between at 0.4 Å.", "At each structure's end our DFT code searched for a lower electronic state, with the net spin free. The atoms were held in that search, so it can miss a state that is lower only once they have moved. For the states that count it found none more than 0.03 eV lower.", "With r²SCAN+rVV10, VASP also relaxed the states that are stable or nearly so in a larger supercell, of 95 atoms whose images lie 14.3 Å apart, and corrected them likewise. That changed their energies by +0.10 eV at +2. In that cell they and the perfect crystal were last relaxed with four k-points in place of one, which by itself changed their energies by up to 0.02 eV. DD-RSH-CAM wasn't run in that cell, and its energies at those charges are given the same changes. Any other charge takes the change of the nearest one that was repeated.", "As the Fermi level rises through the gap, the defect's charge goes from +2 to +1, then 0. (+2/+1) is shallow: no deeper state of its electron was found, and a hydrogen-like model with a calculated band mass of 0.17 free-electron masses binds it by under 0.01 eV. (+1/0) is shallow: no deeper state of its electron was found, and a hydrogen-like model with a calculated band mass of 0.17 free-electron masses binds it by under 0.01 eV. No negative state was found to be stable in the gap.", "Counting from the valence-band top, the study from r²SCAN+rVV10's energies, in HSE06's gap of 0.8 eV, has (+2/+1) shallow, under 0.01 eV from the conduction-band bottom by a hydrogen-like model; (+1/0) shallow, under 0.01 eV from the conduction-band bottom by a hydrogen-like model.", "At a charge of +2, it has 6 Se at 2.73 Å and 1 Bi at 3.32 Å.", "The defect's own relaxation in DD-RSH-CAM gained 0.01 eV at +2, 0.01 eV at +1 and 0.01 eV at 0.", "These further numbers aren't settled. Another state at a charge of +1 isn't counted, since some of the charge is in a band. If it is counted, then by DD-RSH-CAM's own states, at +2, +1 and 0, (+2/+1) lies 0.38 eV inside the conduction band. The energy of so spread an electron depends on the cell. At its one k-point, the perfect crystal's lowest empty level lies 0.55 eV above the conduction-band bottom, and the electron gains up to 0.11 eV by exchange with itself.", "A shallow level's depth isn't the hybrid's own, since the model takes the mass and permittivity that the study in r²SCAN used."]}, "run_times": ["HSE06 single point, with a search for lower states, in our DFT code (50 atoms): 248 s on 8 vCPUs (Intel Xeon).", "HSE06 relaxation, with a search for lower states, in our DFT code, 5 runs (50 to 51 atoms): 267 to 369 s each on 8 vCPUs (AMD EPYC, Intel Xeon).", "HSE06 band edges of the host in our DFT code (5 atoms): 5 s on 16 vCPUs (AMD EPYC).", "HSE06 relaxation of the host's own cell in our DFT code (5 atoms): 45 s on 8 vCPUs (Intel Xeon).", "HSE06 band edges of the host in our DFT code (5 atoms): 14 s on 8 vCPUs (AMD EPYC).", "DD-RSH-CAM single point, with a search for lower states, in our DFT code (50 atoms): 246 s on 8 vCPUs (AMD EPYC).", "DD-RSH-CAM relaxation, with a search for lower states, in our DFT code, 5 runs (50 to 51 atoms): 438 to 1,049 s each on 8 vCPUs (AMD EPYC, Intel Xeon).", "DD-RSH-CAM band edges of the host in our DFT code, 2 runs (5 atoms): 8 to 17 s each on 16 vCPUs (AMD EPYC, Intel Xeon).", "DD-RSH-CAM relaxation of the host's own cell in our DFT code (5 atoms): 32 s on 8 vCPUs (AMD EPYC).", "HSE06 single point of a reference in our DFT code (2 atoms): 17 s on 8 vCPUs (AMD EPYC).", "r²SCAN+rVV10 single point, with a search for lower states, in our DFT code, 2 runs (50 to 51 atoms): 123 to 138 s each on 8 vCPUs (Intel Xeon).", "r²SCAN+rVV10 single point of a reference in our DFT code (2 atoms): 5 s on 8 vCPUs (Intel Xeon)."]}